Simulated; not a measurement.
{"formula": "LaCu2GeSi", "space_group": "I4mm", "property": "Bader charges", "method": {"name": "r²SCAN, with Bader's analysis of the density", "program": "our DFT code", "known_error": "In our tests on over 100 crystals, our DFT code's and VASP's mean charges of an element differed by 0.01 e in the median, and by about 0.3 e at most, in perchlorates, where our DFT code's match a calculation with all the electrons."}, "notes": ["A Bader charge is not an oxidation state: in a salt it's usually smaller, and in an alloy it also counts how the atoms share the space.", "Our own script averages the atoms' charges, and gives any maximum of the density on a bond between two like atoms of a non-metal or metalloid to those atoms.", "Electrons between the atoms, as in an electride, count as an atom's unless the density has a maximum there."], "structure": {"cell": {"a": 4.188, "c": 10.002}, "sites": [["La", "2a", 0, 0, 0], ["Cu", "4b", 0, 0.5, 0.2454], ["Ge", "2a", 0, 0, 0.378], ["Si", "2a", 0, 0, 0.6272]], "relaxed_in": "r²SCAN", "starting_structure": "a calculated one from the Open Quantum Materials Database"}, "values": {"mean_charges_e": {"La": 1.52, "Cu": -0.23, "Ge": -0.67, "Si": -0.39}, "mean_basin_volumes_Å3": {"La": 21.0, "Cu": 14.5, "Ge": 19.9, "Si": 17.9}}, "ground_state": {"method": "r²SCAN", "program": "our DFT code", "energy_above_hull_meV_per_atom": 0, "magnetic_order": "none"}, "run_times": {"this_property": ["Our DFT code, r²SCAN single point with Bader charges (5 atoms, 972 k-points): 21 s on 4 vCPUs (AMD EPYC)."]}}